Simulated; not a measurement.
{"material": "amorphous SiO₂/largely crystalline HfO₂ with an oxide layer of 75% Sn and 25% Lu", "family": "dipole layers between amorphous silica and largely crystalline hafnia", "design": {"dopant": "Lu", "codopant": "Sn", "share": 75}, "added_cations_1e14_per_cm2": {"Lu": 1.81, "Sn": 5.44}, "method": "Learned potentials made this structure. NEP89 quenched the two films, and PET-MAD relaxed them, and then, with every mass set to 25 u, melted the middle of the stack at 5000 K, held it at 3200 K for 4.5 ps, cooled it to 1400 K in 9 ps and then to 100 K, and relaxed it. r²SCAN at 500 eV (PAW, Γ point, dipole correction) then relaxed it for up to 12 steps, towards 0.12 eV/Å. Atoms tagged 0 stayed where the potentials put them, and those tagged 2 moved as one body. The undoped stacks' and crystalline oxides' values were calculated beforehand in the DFT code, with the same PAW files. A threshold shift is the vacuum step of a blank, which is the same stack with a layer of HfO₂, less this stack's.", "check_against_measurements": "This method missed its check: for six elements, differences between mean shifts were 0.32 V off, where 0.25 was allowed and predicting no change gives 0.44. That supports a large change's direction, and not its size. The other quantities are unchecked. No measured shift was compared for Lu. No measured shift was compared for Sn.", "limits": "There is no silicon channel, gate metal or fixed charge, and the layer was put at the interface by hand. The potentials have no explicit long-range electrostatics. PET-MAD's energies favour large dipoles more than r²SCAN's do, so it probably exaggerates differences between layers. The slab's free faces can set its gap. The melt's height is fixed by an assumed volume for each oxide, which the added thickness mostly repeats.", "note": "This is one small glass. Its step scatters from glass to glass by 0.6 to 1.2 V, depending on the layer, so only the mean of many is a prediction. A state's shares are as the DFT code divides it among the atoms, and another division would give other shares.", "zero_of_the_shifts": "The blank only adds HfO₂ to HfO₂, which should shift nothing, yet its vacuum step lies 0.26 ± 0.05 V from that of the stack with no layer, for an unknown cause. So the zero of these shifts is unsure by about that much, and those from the blank were mostly more negative than the measured ones. This layer's mean shift is negative from the blank and positive from the stack with no layer, so the calculation doesn't show which way it moves a threshold.", "threshold_shift_of_all_cells_V": {"mean": -0.09, "standard_error": 0.071, "cells": 122, "mean_from_the_stack_with_no_layer": 0.162}, "r2SCAN": {"vacuum_step_hafnia_less_silica_eV": -1.721, "slab_gap_eV": 3.19, "highest_filled_state_shares": {"O": 0.95, "Si": 0.0, "Hf": 0.03, "Sn": 0.01, "Lu": 0.0}, "lowest_empty_state_shares": {"O": 0.59, "Si": 0.02, "Hf": 0.06, "Sn": 0.32, "Lu": 0.01}, "threshold_shift_V": 0.987, "largest_force_left_eV_per_angstrom": 0.086, "dopants": {"Lu": {"effective_coordination_number": 5.45, "oxygen_bond_angstrom": 2.228, "share_of_its_oxygens_on_Si": 0.8, "share_of_its_oxygens_on_Hf": 0.0}, "Sn": {"effective_coordination_number": 5.21, "oxygen_bond_angstrom": 2.053, "share_of_its_oxygens_on_Si": 0.39, "share_of_its_oxygens_on_Hf": 0.43}}, "Si_O_Si_bridges": 42, "oxygens_on_one_Si": 13, "O_O_bonds": 0}, "structure_from_the_learned_potentials": {"cell_angstrom": [10.5, 10.5, 29.0], "elements": "O O Si O O O O O O O Si O O O Si Si O O Si Si O O Si Si O O Si O Si Si O Si Si Si Si Si O Si Si O Si O Si O O O O O Si O O O O O O Si O O O O O O O Si O O Si O O O O O O Hf Hf Hf O O O Hf O O O O O Hf O O O Hf Hf Hf O O O Hf O O O O O Hf O O O O O O O Hf O O O O Hf O Hf O O Hf Hf O O O Hf O O O O O Hf O Hf Hf Hf Hf O Hf O O O Hf O Hf O O O O O O Sn O O O Sn O O Sn Sn O O O Sn Lu O Sn Lu", "tags": "10100010110100101111011010000011100011111111101011110000100000100001011122112221211122111112122221211212212122121111121221112222222111121112222111111111111111111111111", "positions_angstrom": [[8.416, 8.664, 10.111], [10.096, 2.97, 6.124], [0.947, 9.986, 11.302], [10.276, 7.886, 8.248], [8.275, 9.634, 7.604], [0.673, 5.413, 7.366], [8.583, 5.197, 10.192], [6.567, 9.819, 5.459], [1.091, 6.434, 9.829], [1.144, 0.867, 12.094], [7.968, 6.648, 6.473], [8.34, 0.642, 15.92], [10.433, 0.871, 7.669], [6.603, 4.826, 8.466], [4.78, 6.489, 11.567], [10.237, 1.318, 6.114], [1.988, 5.375, 12.318], [2.456, 3.347, 16.672], [8.032, 3.277, 12.244], [2.049, 5.364, 10.581], [8.426, 7.992, 5.618], [2.638, 4.305, 9.488], [7.546, 1.768, 15.004], [3.906, 7.888, 8.024], [3.777, 10.089, 13.81], [9.047, 0.356, 5.49], [1.273, 0.52, 8.5], [5.052, 3.951, 6.644], [8.095, 9.594, 5.992], [8.754, 8.41, 8.556], [6.116, 0.936, 14.71], [3.945, 9.165, 10.955], [3.121, 2.775, 9.706], [2.573, 0.771, 5.96], [4.541, 2.48, 7.095], [5.128, 10.182, 6.125], [2.396, 9.195, 11.4], [3.073, 3.753, 15.271], [8.612, 8.773, 11.737], [8.389, 7.392, 12.533], [6.978, 4.938, 10.086], [7.523, 9.836, 12.343], [2.888, 6.102, 13.48], [3.515, 2.614, 11.227], [3.475, 6.299, 10.671], [2.347, 10.496, 7.396], [9.133, 2.763, 11.127], [4.578, 6.407, 7.875], [9.67, 3.97, 10.124], [0.559, 4.282, 10.922], [6.115, 6.119, 10.775], [6.79, 3.731, 11.258], [7.896, 7.128, 8.042], [5.435, 1.147, 6.806], [3.135, 2.264, 6.299], [9.962, 4.317, 7.087], [2.425, 2.888, 14.059], [4.354, 2.448, 8.701], [2.32, 7.533, 7.785], [6.473, 6.124, 6.116], [8.878, 5.3, 6.363], [1.109, 0.936, 5.279], [4.115, 8.692, 9.431], [0.96, 6.769, 8.26], [9.624, 3.639, 8.534], [4.681, 8.892, 7.01], [5.628, 5.337, 7.267], [1.887, 1.819, 9.229], [3.78, 10.468, 5.201], [10.173, 9.215, 11.928], [2.443, 5.269, 14.852], [0.762, 10.057, 9.681], [5.742, 5.596, 21.789], [6.997, 2.094, 23.37], [8.58, 3.957, 17.376], [5.972, 2.016, 19.565], [8.465, 5.598, 21.975], [5.743, 2.095, 21.788], [5.705, 0.345, 23.745], [3.183, 7.386, 18.341], [5.703, 7.351, 23.744], [7.033, 3.717, 19.145], [7.528, 3.142, 15.882], [9.756, 3.915, 20.204], [0.45, 3.847, 23.737], [9.581, 7.346, 22.263], [6.797, 5.95, 14.553], [9.732, 7.37, 20.082], [7.086, 7.245, 19.594], [3.443, 0.359, 18.368], [8.467, 0.309, 18.067], [6.999, 9.093, 23.37], [4.42, 2.208, 18.276], [3.217, 2.097, 21.984], [5.745, 9.092, 21.787], [9.58, 3.846, 22.262], [0.451, 0.346, 23.737], [7.277, 0.235, 19.815], [8.467, 9.096, 21.976], [1.712, 3.918, 19.82], [1.764, 7.229, 19.84], [4.329, 7.349, 22.275], [9.35, 2.192, 18.164], [8.146, 7.345, 23.793], [2.892, 3.847, 23.797], [1.753, 5.699, 17.864], [5.704, 3.849, 23.745], [9.224, 7.114, 16.069], [8.144, 3.846, 23.789], [1.742, 9.095, 23.37], [10.062, 0.348, 20.054], [0.45, 7.346, 23.737], [4.633, 3.846, 20.179], [3.83, 10.421, 16.391], [5.921, 5.452, 19.573], [7.034, 5.702, 17.473], [0.317, 2.254, 19.691], [0.493, 5.59, 21.781], [1.926, 1.609, 18.742], [1.743, 5.594, 23.369], [6.998, 5.596, 23.37], [9.532, 5.637, 18.26], [4.599, 0.312, 20.104], [5.735, 8.771, 14.913], [9.58, 0.347, 22.264], [3.215, 9.099, 21.984], [2.891, 0.347, 23.799], [3.216, 5.598, 21.983], [0.49, 2.094, 21.782], [8.146, 0.345, 23.792], [4.331, 0.347, 22.276], [7.194, 9.043, 17.637], [8.497, 7.378, 18.065], [0.505, 8.96, 19.7], [6.013, 9.004, 19.679], [4.331, 3.849, 22.273], [9.679, 9.096, 18.142], [3.155, 3.768, 18.481], [4.551, 7.304, 20.079], [0.492, 9.092, 21.782], [8.463, 2.096, 21.976], [1.744, 2.096, 23.369], [2.889, 7.347, 23.798], [0.512, 5.594, 19.663], [6.508, 1.066, 17.69], [4.879, 8.117, 11.877], [2.184, 9.346, 18.716], [4.413, 5.44, 18.181], [4.661, 4.046, 15.42], [2.595, 7.626, 13.746], [8.648, 6.327, 14.151], [4.694, 0.034, 11.461], [4.681, 9.019, 18.202], [0.135, 6.036, 14.111], [5.918, 10.138, 16.378], [4.237, 7.133, 16.332], [8.825, 4.496, 13.033], [5.738, 9.863, 13.169], [3.38, 8.684, 15.234], [4.439, 5.831, 13.035], [7.882, 2.159, 13.422], [10.081, 4.381, 16.1], [5.587, 5.698, 16.048], [3.032, 1.311, 12.719], [1.852, 7.898, 16.481], [0.648, 6.174, 16.132], [0.486, 4.096, 13.197]]}, "structure_after_r2SCAN": {"cell_angstrom": [10.5, 10.5, 29.0], "elements": "O O Si O O O O O O O Si O O O Si Si O O Si Si O O Si Si O O Si O Si Si O Si Si Si Si Si O Si Si O Si O Si O O O O O Si O O O O O O Si O O O O O O O Si O O Si O O O O O O Hf Hf Hf O O O Hf O O O O O Hf O O O Hf Hf Hf O O O Hf O O O O O Hf O O O O O O O Hf O O O O Hf O Hf O O Hf Hf O O O Hf O O O O O Hf O Hf Hf Hf Hf O Hf O O O Hf O Hf O O O O O O Sn O O O Sn O O Sn Sn O O O Sn Lu O Sn Lu", "tags": "10100010110100101111011010000011100011111111101011110000100000100001011122112221211122111112122221211212212122121111121221112222222111121112222111111111111111111111111", "positions_angstrom": [[8.484, 8.66, 10.117], [10.096, 2.97, 6.124], [0.901, 10.154, 11.298], [10.276, 7.886, 8.248], [8.275, 9.634, 7.604], [0.673, 5.413, 7.366], [8.536, 5.117, 10.24], [6.567, 9.819, 5.459], [1.062, 6.39, 9.828], [1.047, 1.066, 12.094], [7.968, 6.648, 6.473], [8.487, 0.391, 15.641], [10.433, 0.871, 7.669], [6.603, 4.826, 8.466], [4.733, 6.433, 11.532], [10.237, 1.318, 6.114], [2.077, 5.004, 12.211], [2.614, 3.008, 16.45], [7.97, 3.03, 12.119], [2.029, 5.293, 10.532], [8.426, 7.992, 5.618], [2.681, 4.283, 9.446], [7.552, 1.463, 14.819], [3.906, 7.888, 8.024], [3.798, 9.811, 13.686], [9.047, 0.356, 5.49], [1.273, 0.52, 8.5], [5.052, 3.951, 6.644], [8.095, 9.594, 5.992], [8.754, 8.41, 8.556], [6.118, 0.612, 14.628], [3.994, 9.199, 10.931], [3.121, 2.75, 9.685], [2.573, 0.771, 5.96], [4.541, 2.48, 7.095], [5.128, 10.182, 6.125], [2.47, 9.563, 11.398], [3.196, 3.51, 15.077], [8.751, 8.638, 11.729], [8.738, 7.169, 12.366], [6.939, 4.86, 10.081], [7.614, 9.55, 12.433], [2.836, 5.861, 13.366], [3.503, 2.523, 11.199], [3.4, 6.312, 10.67], [2.347, 10.496, 7.396], [9.11, 2.604, 10.995], [4.578, 6.407, 7.875], [9.612, 3.901, 10.096], [0.539, 4.168, 10.788], [6.073, 6.031, 10.775], [6.745, 3.582, 11.163], [7.896, 7.128, 8.042], [5.435, 1.147, 6.806], [3.135, 2.264, 6.299], [9.962, 4.317, 7.087], [2.491, 2.679, 13.886], [4.354, 2.448, 8.701], [2.32, 7.533, 7.785], [6.473, 6.124, 6.116], [8.878, 5.3, 6.363], [1.109, 0.936, 5.279], [4.07, 8.706, 9.423], [0.96, 6.769, 8.26], [9.624, 3.639, 8.534], [4.681, 8.892, 7.01], [5.628, 5.337, 7.267], [1.874, 1.818, 9.223], [3.78, 10.468, 5.201], [10.245, 9.271, 11.966], [2.586, 5.049, 14.783], [0.72, 10.09, 9.691], [5.787, 5.238, 21.498], [7.041, 1.736, 23.08], [8.617, 3.603, 17.163], [6.047, 1.659, 19.287], [8.51, 5.24, 21.685], [5.787, 1.736, 21.497], [5.749, -0.013, 23.454], [3.21, 7.018, 18.085], [5.748, 6.992, 23.454], [7.07, 3.387, 18.868], [7.54, 2.852, 15.655], [9.774, 3.554, 19.911], [0.495, 3.488, 23.446], [9.626, 6.988, 21.972], [6.906, 5.776, 14.222], [9.775, 7.033, 19.799], [7.133, 6.908, 19.315], [3.443, 0.045, 18.144], [8.545, -0.046, 17.709], [7.044, 8.734, 23.08], [4.478, 1.846, 18.038], [3.262, 1.739, 21.694], [5.79, 8.733, 21.496], [9.624, 3.488, 21.972], [0.495, -0.013, 23.447], [7.342, -0.115, 19.524], [8.511, 8.737, 21.686], [1.738, 3.549, 19.575], [1.794, 6.856, 19.571], [4.374, 6.991, 21.984], [9.376, 1.828, 17.916], [8.191, 6.986, 23.502], [2.936, 3.488, 23.506], [1.806, 5.321, 17.631], [5.748, 3.49, 23.455], [9.332, 6.734, 15.82], [8.189, 3.488, 23.498], [1.786, 8.737, 23.079], [10.125, -0.019, 19.783], [0.494, 6.988, 23.447], [4.688, 3.504, 19.902], [3.744, 10.094, 16.188], [5.962, 5.13, 19.277], [7.041, 5.398, 17.181], [0.339, 1.893, 19.413], [0.538, 5.232, 21.49], [1.938, 1.274, 18.451], [1.788, 5.236, 23.078], [7.043, 5.238, 23.079], [9.529, 5.296, 18.032], [4.659, -0.048, 19.837], [5.748, 8.445, 14.755], [9.625, -0.011, 21.974], [3.259, 8.74, 21.694], [2.935, -0.012, 23.509], [3.26, 5.24, 21.692], [0.534, 1.736, 21.492], [8.191, -0.014, 23.501], [4.376, -0.011, 21.985], [7.285, 8.703, 17.345], [8.556, 7.048, 17.786], [0.554, 8.608, 19.418], [6.096, 8.677, 19.423], [4.376, 3.49, 21.982], [9.766, 8.752, 17.834], [3.222, 3.431, 18.276], [4.595, 6.994, 19.788], [0.536, 8.733, 21.492], [8.508, 1.737, 21.685], [1.788, 1.737, 23.078], [2.934, 6.988, 23.507], [0.542, 5.227, 19.39], [6.581, 0.73, 17.403], [4.846, 8.061, 11.82], [2.282, 8.978, 18.525], [4.424, 5.121, 17.948], [4.793, 3.764, 15.128], [2.443, 7.385, 13.544], [8.809, 5.988, 13.913], [4.881, -0.017, 11.437], [4.801, 8.728, 17.892], [0.256, 5.513, 13.932], [5.832, 9.747, 16.264], [4.274, 6.819, 16.076], [8.861, 4.126, 12.956], [5.8, 9.639, 13.123], [3.325, 8.372, 15.038], [4.433, 5.75, 12.989], [7.746, 1.846, 13.203], [10.179, 3.957, 15.998], [5.682, 5.458, 15.678], [3.131, 1.089, 12.608], [1.868, 7.537, 16.293], [0.718, 5.74, 15.912], [0.565, 3.49, 12.86]]}, "run_times": ["melt and quench of 2 cells with the learned potential PET-MAD, 64 runs (167 atoms): 2,305 to 6,877 s each on 4 vCPUs (AMD EPYC, Intel Xeon).", "r²SCAN relaxation, 128 runs (167 atoms): 154 to 1,148 s each on 16 vCPUs (AMD EPYC, Intel Xeon).", "HSE06 single point, 4 runs (167 atoms): 559 to 958 s each on 16 vCPUs (AMD EPYC, Intel Xeon)."]}